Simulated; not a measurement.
{"formula": "Tl2CeInCl6", "space_group": "P2_1/c", "property": "relaxed structure and formation energy", "method": {"name": "r²SCAN+U (U = 1 eV on Ce)", "program": "dft", "known_error": "On oxides and halides of Ce and uranium in our tests, it missed measured formation enthalpies by 0.04 eV per atom on average."}, "notes": ["A learned potential took the relaxation's first steps, and DFT finished it. No distortion of lower symmetry was looked for, except any that an order of spins or orbitals brings, so the crystal may be unstable against one.", "The values with spin–orbit coupling rest on a further run, with no atom moved and the spins started along c. All the others leave it out.", "The hull is built from a list of measured and predicted phases of these elements, in the same method. Most of those were relaxed by a learned potential and then loosely by DFT, which in a few left the potential's cell as it was.", "The energies of the metals with a U, and of O₂, F₂ and Cl₂, each have a shift that is fitted to measured formation enthalpies.", "A label such as Cl1 counts that element's sites, in the structure's order.", "The formation energy is relative to hcp Tl, Ce's fitted energy, tetragonal In and Cl₂'s fitted energy.", "Our list of phases has no other structure of this formula, so none was compared.", "The electrons with a U may settle in several states, and this is the lowest that a search found in this cell. The moment on Ce is the spin alone, without the orbital moment, which opposes the spin and is usually larger.", "The formation energy isn't corrected for spin–orbit coupling.", "In our tests on UO₂, CeO₂ and CeF₃, the gap in r²SCAN+U was about 1 to 3 eV too narrow (against the measured gaps in Chen and Kaltsoyannis, J. Phys. Chem. C 126, 11426, 2022; Lukens et al., Chemical Science, 2023; and Itoh et al., Journal of Luminescence, 2009).", "r²SCAN+U can choose the wrong magnetic order, or give one to a crystal that really has none."], "caution": "Some of these results are doubtful; see the notes after them.", "values": {"formation_energy_eV_per_atom": -1.735, "energy_above_hull_meV_per_atom": 45, "band_gap_eV": 2.14, "gap_is_direct": true, "least_direct_gap_eV": 2.14, "density_g_per_cm3": 4.4, "volume_Å3_per_atom": 33.08, "magnetic_order": "ferromagnetic", "kind_of_order_is_decided_in_this_method": false, "net_moment_μB_per_formula_unit": 1.0, "band_gap_with_spin_orbit_eV": 2.06, "dimensions_of_bonding": 3, "is_polar": false, "nearest_neighbours_Å": {"Ce–Cl": 2.77, "Tl–Cl": 3.13, "In–Cl": 3.14}, "neighbours": {"Tl": "7 Cl at 3.13 to 3.64 Å [1 more Cl at 4.24 Å]", "Ce": "6 Cl at 2.77 Å [CeCl₆ octahedron]", "In": "6 Cl (2 at 3.14, 2 at 3.15 and 2 at 3.19 Å) [InCl₆ octahedron, angles 78 to 102°]", "Cl1": "1 Ce at 2.77 Å, 2 Tl at 3.13 and 3.26 Å and 1 In at 3.15 Å", "Cl2": "1 Ce at 2.77 Å, 1 In at 3.19 Å and 2 Tl at 3.28 and 3.36 Å", "Cl3": "1 Ce at 2.77 Å, 1 In at 3.14 Å and 3 Tl (1 at 3.18, 1 at 3.41 and 1 at 3.64 Å)"}, "lowest_mixture_of_other_formulas": [{"formula": "Tl2CeCl5", "space_group": "Pnma", "share_of_atoms": 0.8, "formation_energy_eV_per_atom": -1.983, "structure_is_from": "Alexandria"}, {"formula": "InCl", "space_group": "P2_13", "share_of_atoms": 0.2, "formation_energy_eV_per_atom": -0.968, "structure_is_from": "the Materials Project"}], "energy_above_that_mixture_meV_per_atom": 45}, "structure": {"cell": {"a": 7.411, "b": 8.334, "c": 12.504, "beta": 121.07}, "sites": [["Tl", "4e", 0.2991, 0.0816, 0.7622], ["Ce", "2a", 0, 0, 0], ["In", "2d", 0.5, 0, 0.5], ["Cl", "4e", 0.0913, 0.0666, 0.2398], ["Cl", "4e", 0.2394, 0.7221, 0.0805], ["Cl", "4e", 0.3581, 0.1642, 0.0454]], "relaxed_in": "r²SCAN+U (U = 1 eV on Ce)", "before_relaxation": {"source": "a calculated one from the Alexandria database", "space_group": "P2_1/c", "cell": {"a": 7.608, "b": 8.285, "c": 13.045, "beta": 122.5}, "sites": [["Tl", "4e", 0.2923, 0.0697, 0.7665], ["Ce", "2a", 0, 0, 0], ["In", "2d", 0.5, 0, 0.5], ["Cl", "4e", 0.0991, 0.0648, 0.2339], ["Cl", "4e", 0.2469, 0.7247, 0.0808], ["Cl", "4e", 0.3481, 0.1701, 0.0453]]}}, "notes_on_the_results": {"notes": ["Through its 7 Cl, Tl shares a face with 1 In, edges with 3 Tl, 3 Ce and 1 In, and corners with 4 Tl, 1 Ce and 2 In. Through its 6 Cl, Ce shares edges with 6 Tl, and corners with 2 Tl and 6 In. Through its 6 Cl, In shares faces with 2 Tl, edges with 2 Tl, and corners with 4 Tl and 6 Ce.", "The magnetic order is undecided, since the lowest states are too close to rank with confidence. The spins lie 7.4 Å or more apart and hardly couple, so they would be paramagnetic at all but the lowest temperatures.", "Occupations of the f shells' natural orbitals, out of 1 for each spin, with U = 1 eV on Ce: Ce, majority 1.00, 0.03 × 3, 0.01 × 3 and minority 0.02 × 3, 0.01 × 3, 0.00.", "The band gap is direct, at the zone-boundary point k = (0.5, 0.5, −0.5). Both edges of the gap belong to the majority spin. The valence bands are as high at Γ, to within 0.01 eV. Here k is in the reciprocal axes of the conventional cell."]}, "run_times": {"relaxation_and_ground_state": ["The learned potential PET-MAD, first guess at the structure, which DFT may not use (20 atoms): 15 s on 4 vCPUs (AMD EPYC).", "r²SCAN+U single point, 8 runs (20 atoms): from 67 s (12 k-points, spin-polarised, light settings) to 16 min (18 k-points, spin-polarised) on 4 vCPUs (Intel Xeon), summing to 29 min.", "r²SCAN+U single point, 5 runs (spin-polarised, light settings): from 33 s (40 atoms, 9 k-points) to 58 s (40 atoms, 8 k-points) on 16 vCPUs (Intel Xeon), summing to 3.5 min.", "r²SCAN+U search for the lowest filling of the orbitals, 2 runs (20 atoms, 4 k-points, spin-polarised, light settings): 75 to 96 s each on 4 vCPUs (Intel Xeon).", "r²SCAN+U relaxation, 3 runs (20 atoms, spin-polarised): from 88 s to 3.6 min (both of those: 60 k-points, 2 steps) on 16 vCPUs, summing to 7.5 min.", "r²SCAN+U single point with band energies, 3 runs (20 atoms, spin-polarised): from 35 s (12 k-points, bands at 16 k-points) to 3.0 min (60 k-points, bands at 71 k-points) on 16 vCPUs (Intel Xeon), summing to 6.4 min.", "r²SCAN+U+SOC single point with band energies (20 atoms, 12 k-points, bands at 16 k-points): 4.9 min on 16 vCPUs (Intel Xeon).", "Together these used 8.1 vCPU-hours."]}}